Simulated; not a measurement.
{"formula": "NaMg2GaS4", "space_group": "I-42m", "property": "effective masses", "method": {"name": "r²SCAN without spin–orbit coupling or phonons, as the bare bands' conductivity masses, averaged over each edge's carriers at 300 K", "program": "The DFT code and BoltzTraP2 26.3.1", "known_error": "In our tests against HSE06 with spin–orbit coupling, r²SCAN's mean masses were 8% off for the electrons of 12 semiconductors and 13% off for the holes of nine, which were mostly too light."}, "notes": ["A carrier's mass is the harmonic mean over directions.", "The distance to the next band is the least at one k-point, among the states within 0.1 eV of the edge.", "The remaining notes are on the crystal's structure and ground state.", "The gap in r²SCAN is typically 20 to 30% too narrow, by our tests."], "structure": {"cell": {"a": 5.999, "c": 10.151}, "sites": [["Na", "2a", 0, 0, 0], ["Mg", "4d", 0, 0.5, 0.25], ["Ga", "2b", 0, 0, 0.5], ["S", "8i", 0.2197, 0.2197, 0.3711]], "relaxed_in": "r²SCAN", "starting_structure": "a calculated one from the Alexandria database"}, "values": {"electron_mass_mₑ": 0.3, "electron_density_of_states_mass_mₑ": 0.29, "effective_density_of_conduction_states_at_300_K_per_cm3": 3.9e+18, "conduction_bottom_at": "Γ", "distance_to_the_next_conduction_band_eV": 0.53, "hole_mass_mₑ": 2.6, "hole_masses_by_direction_mₑ": {"in the ab plane": 2.6, "along c": 2.5}, "hole_density_of_states_mass_mₑ": 3.8, "effective_density_of_valence_states_at_300_K_per_cm3": 1.8e+20, "valence_top_at": "Γ", "distance_to_the_next_valence_band_eV": 0.08}, "ground_state": {"method": "r²SCAN", "program": "dft", "energy_above_hull_meV_per_atom": 32, "magnetic_order": "none"}, "run_times": {"this_property": ["r²SCAN single point with band energies, 2 runs (8 atoms, 75 k-points): 13 s (bands at 38 k-points) and 15 s (bands at 39 k-points) on 4 vCPUs (Intel Xeon).", "r²SCAN single point with band energies, 4 runs (8 atoms, 75 k-points): from 13 s (bands at 320 k-points) to 17 s (bands at 204 k-points) on 16 vCPUs (Intel Xeon), summing to 61 s.", "BoltzTraP2, band interpolation and Boltzmann transport (8 atoms, 4 bands, 504 irreducible k-points): 17 s on 4 vCPUs (AMD EPYC).", "Together these used 19 vCPU-minutes."]}}